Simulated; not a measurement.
{"film": "amorphous Ga₂O₃", "defect": "an oxygen vacancy", "method": "Plane-wave PAW DFT in VASP 6.6.1, with the potentials In_d, Ga_d_GW, Zn, O and H, at 450 eV, in a periodic amorphous cell of about 72 metal atoms, made self-consistent at the one k-point (¼, ¼, ¼). Each run begins with a rough one in PBEsol, which in a charged cell gives a BRMIX warning, as it starts from neutral atoms. Every run is a single point at a structure that r²SCAN relaxed in our DFT code, in a cell that a learned potential had quenched. A defect's structure is a minimum from a search about one site. It needn't be the lowest there, nor its charge the stable one. The cell has one defect for about 100 O, and a uniform background cancels any charge. Its O are matched to the perfect film's by the least movement, which also names any vacant site, and a distance from the defect is from the nearest of that site and its H. r²SCAN and LAK are meta-GGAs, and HSE06 is a screened hybrid. A quadrupole coupling, as NMR sees it, is C_Q = eQV_zz/h, where V_zz is the largest principal value in size of the electric field gradient at the nucleus, with the atoms at rest and no spin. η is that tensor's asymmetry, from 0 to 1, and near 1 the sign of C_Q means little. Q is 2.85783 for ²H, −25.58 for ¹⁷O, 772 for ¹¹⁵In, 107 for ⁷¹Ga and 122 for ⁶⁷Zn, in mb (Pyykkö, Mol. Phys. 116, 1328, 2018), the last good to 8%. The cores are frozen, so their polarisation is left out. The atoms described are any H, any hydroxyl's O, the nearest metal to any H on metal and, where electrons are trapped, the nearby metal or pair of metals whose spheres gain most s electrons in r²SCAN. Beside an H, those must also match the metals that hold the electrons in our DFT code. If that leaves no O or no metal, the most changed one is added, which is that within 4 Å whose 1s level the defect moves most, up or down. In, Ga and Zn count as bonded to O within 2.65, 2.35 and 2.5 Å, and to H within 2.45, 2.2 and 2.25, and H to O within 1.3.", "film's_making": "The film is modelled by 8 cubic, periodic and stoichiometric cells of 180 atoms, with no surface and no hydrogen of their own. A learned potential cooled each from a melt, at 10 K/ps from 1,900 to 700 K, at no pressure. r²SCAN relaxed the cells to zero pressure, though a cube keeps a shear stress of about 1 GPa, and aged them: it put a vacancy (neutral, and +2) or a proton at each O, or a hydride beside each metal atom, relaxed, undid that and relaxed again, and kept any form that was over 0.04 eV lower with no O–O or metal–metal bond. A wider search can still find lower ones. A sputtered or ALD film isn't made so, and its structure may differ.", "known_errors": "Against PySCF's r²SCAN with all electrons in 11 small molecules, the gradients at In, Ga and Zn were on average 10 to 12% too small with the usual potentials, and 2 to 4% with semicore ones, which free the next s and p shells. With either they were about 4% too small at O, and 3% too large at H. In four cells of amorphous InGaZnO₄, semicore potentials raised In's by 10%, Ga's by 9% and Zn's by 4%. No value here is corrected for that. In five defects' cells with the usual potentials, a cutoff of 600 eV or four k-points moved an element's in r²SCAN by under 1% on average. No larger cell was tried, and no second code has repeated a film.", "lab_check": "Against seven measured couplings of Zn, Ga and O in crystalline oxides and hydroxides, r²SCAN's median miss was 20%, which misses our bar of 15%, LAK's 20% and HSE06's 18%. r²SCAN's were 20 to 26% too small at three Ga, 43% at the one Zn, and up to 17% too large at three O. With semicore potentials, which we tried afterwards, its median miss was 18%. We found none at In or H, or in a film.", "series": "Quadrupole couplings: oxygen vacancies in amorphous Ga₂O₃", "cell": {"name": "cell 7, site 75", "atoms_with_no_defect": "Ga72 O108", "side_Å": 12.8, "film's_density_g/cm³": 5.26}, "charge": "0", "metals_about_the_vacant_site_in_the_perfect_film": "Ga2", "atoms_within_4_Å_of_the_defect_or_described_below,_by_their_numbers_in_this_cell,_xyz_in_Å": "the vacant site: 0.00 0.00 0.00; Ga 26: 1.35 -0.40 0.06; Ga 33: -0.40 0.81 1.36; O 155: 1.49 -0.76 -1.85; Ga 36: -0.18 -1.20 -2.38; O 148: 1.51 -2.26 0.19; O 156: -0.96 -2.38 -1.07; O 95: -0.94 0.46 -2.66; O 78: 2.96 0.56 0.35; O 119: -1.77 -0.06 2.48; O 160: 0.79 1.29 2.72; O 128: -1.66 2.22 1.55; O 83: 2.14 -1.07 2.40; O 140: -3.25 -0.70 -0.73; Ga 15: 1.29 -2.71 1.96; Ga 68: -2.68 -2.42 -0.40; Ga 55: 0.45 -3.56 -0.59; Ga 52: -2.80 0.27 -2.36; O 103: 1.86 3.12 0.71; O 77: -3.00 1.86 -1.27; Ga 67: 3.04 2.23 -0.47; O 72: -0.40 -2.78 2.74; Ga 29: -3.11 2.40 0.45", "nuclei": [{"nucleus": "¹⁷O of atom 155", "is": "the most changed O within 4 Å", "neighbours_(and_how_many_O_each_metal_has)": "Ga at 1.81 Å (4 O), Ga at 1.85 Å (5 O), Ga at 1.96 Å (3 O)", "from_the_defect_Å": 2.5, "in_the_perfect_film": "Ga at 1.82 Å (5 O), Ga at 1.82 Å (4 O), Ga at 1.93 Å (5 O)", "moved_from_there_Å": 0.21, "in_the_perfect_film_in_r²SCAN": {"C_Q_MHz": 6.16, "η": 0.46}, "C_Q_MHz": {"r²SCAN": 6.78, "LAK": 6.43, "HSE06": 6.93}, "η": {"r²SCAN": 0.37, "LAK": 0.37, "HSE06": 0.38}}, {"nucleus": "⁷¹Ga of atom 26", "is": "a metal with a share of the trapped electrons", "neighbours": "O at 1.87, 1.89 and 1.96 Å; nearest metal Ga at 2.49 Å", "from_the_defect_Å": 1.41, "in_the_perfect_film": "O at 1.83, 1.86, 1.86, 1.93 and 2.29 Å; nearest metal Ga at 2.88 Å", "moved_from_there_Å": 0.44, "s_electrons_gained_in_r²SCAN": 0.09, "in_the_perfect_film_in_r²SCAN": {"C_Q_MHz": 18.3, "η": 0.49}, "C_Q_MHz": {"r²SCAN": 24.2, "LAK": 25.1, "HSE06": 24.9}, "η": {"r²SCAN": 0.59, "LAK": 0.63, "HSE06": 0.61}}, {"nucleus": "⁷¹Ga of atom 33", "is": "a metal with a share of the trapped electrons", "neighbours": "O at 1.87, 1.90 and 1.97 Å; nearest metal Ga at 2.49 Å", "from_the_defect_Å": 1.63, "in_the_perfect_film": "O at 1.78, 1.83, 1.86 and 1.93 Å; nearest metal Ga at 2.77 Å", "moved_from_there_Å": 0.19, "s_electrons_gained_in_r²SCAN": 0.09, "in_the_perfect_film_in_r²SCAN": {"C_Q_MHz": 24.8, "η": 0.88}, "C_Q_MHz": {"r²SCAN": 27.0, "LAK": 27.7, "HSE06": 27.8}, "η": {"r²SCAN": 0.95, "LAK": 0.99, "HSE06": 0.99}}], "other_atoms_within_4_Å": {"columns": "the atom (and its neighbours), its distance from the defect in Å, C_Q in MHz in the perfect film in r²SCAN, the same here in r²SCAN, LAK and HSE06, and η here in r²SCAN", "rows": ["Ga 36 (4 O) 2.67 15.6 -21.0 -20.9 -21.7 0.95", "O 148 (Ga3) 2.72 3.66 4.04 3.76 4.22 0.62", "O 156 (Ga3) 2.78 6.92 6.60 6.18 6.77 0.21", "O 95 (Ga3) 2.86 7.38 6.53 6.14 6.70 0.42", "O 78 (Ga3) 3.04 6.46 6.53 6.27 6.66 0.20", "O 119 (Ga3) 3.05 3.55 3.84 3.58 3.96 0.51", "O 160 (Ga3) 3.11 6.11 5.65 5.41 5.78 0.26", "O 128 (Ga3) 3.17 4.38 4.75 4.53 4.83 0.21", "O 83 (Ga3, was Ga4) 3.39 3.99 4.62 4.45 4.74 0.38", "O 140 (Ga3) 3.40 5.71 5.52 5.18 5.69 0.29", "Ga 15 (5 O) 3.59 15.8 -16.2 -16.2 -16.5 0.94", "Ga 68 (4 O) 3.63 -11.0 -12.1 -12.0 -12.7 0.72", "Ga 55 (4 O) 3.64 15.2 20.6 20.5 21.2 0.76", "Ga 52 (5 O) 3.67 13.3 13.5 13.5 14.1 0.16", "O 103 (Ga3) 3.70 5.53 5.50 5.15 5.70 0.27", "O 77 (Ga3) 3.76 -5.11 -5.04 -4.78 5.22 1.00", "Ga 67 (4 O) 3.80 -19.1 -18.9 -19.0 -19.6 0.54", "O 72 (Ga3) 3.93 5.31 5.19 4.78 5.42 0.11", "Ga 29 (4 O) 3.95 -17.2 -16.6 -16.6 -17.2 0.47"]}, "run_times": ["r²SCAN ground state, with core levels and field gradients, in VASP, 2 runs (179 to 180 atoms): 590 to 1,113 s each on 16 vCPUs (AMD EPYC, Intel Xeon).", "LAK ground state, with core levels and field gradients, in VASP (179 atoms): 700 s on 16 vCPUs (Intel Xeon).", "HSE06 ground state, with core levels and field gradients, in VASP (179 atoms): 3,069 s on 16 vCPUs (AMD EPYC)."]}